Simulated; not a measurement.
{"formula": "LaTi2Al20", "space_group": "Fd-3m", "property": "surface energy and work function", "of": {"face": "(1 1 0)", "termination": "1.5 Al (out of 5 Al), with half a plane of TiAl at 1.20 Å, 2 Al at 1.38 Å, 3.5 Al (out of 5 Al) at 2.38 Å and LaTiAl5 at 3.79 Å beneath it as cut"}, "method": {"name": "r²SCAN on a slab", "program": "dft", "known_error": "In our r²SCAN tests, work functions were 0.2 eV too low on average and up to 0.7 (37 faces of 16 crystals), and five elements' mean surface energies within 21% of measurement; compounds' are untested."}, "notes": ["The surface stress is rough: in our test on one face of a metal, it went from 0.8 to 1.9 N/m with the mesh and the thickness.", "The cut isn't flat, but goes round some atoms.", "The cut breaks 39.5 Al–Al (2.73 to 3.14 Å), 10.5 La–Al (3.17 to 3.25 Å) and 4.0 Ti–Al (2.60 Å) bonds per nm², for the two new faces together.", "The slab is bare and stoichiometric. A learned potential (PET-OMat) chose its cut and starting positions, from which r²SCAN relaxed it, with its middle held. A reconstruction may have been missed, and no other thickness was tried."], "structure": {"origin_choice": 2, "cell": {"a": 14.653}, "sites": [["La", "8a", 0.125, 0.125, 0.125], ["Ti", "16d", 0.5, 0.5, 0.5], ["Al", "16c", 0, 0, 0], ["Al", "48f", 0.4873, 0.125, 0.125], ["Al", "96g", 0.0589, 0.0589, 0.3262]], "relaxed_in": "r²SCAN", "starting_structure": "a measured one from the Crystallography Open Database", "slab": {"atoms": 92, "thickness_A": 10.4, "surface_cell": {"a": 10.36, "b": 14.65, "gamma": 90.0}}}, "values": {"surface_energy_J_per_m2": 1.36, "work_function_eV": 4.33, "tensile_surface_stress_averaged_over_directions_N_per_m": 1.5, "outer_atoms_move_out_from_slab_middle_A": {"Al": -0.2}}, "ground_state": {"method": "r²SCAN", "program": "dft", "energy_above_hull_meV_per_atom": 0, "magnetic_order": "none"}, "run_times": {"this_property": ["The learned potential PET-OMat, first guess at the structure, which DFT may not use (46 atoms): 7 s on 4 vCPUs (AMD EPYC).", "The learned potential PET-OMat, screening and relaxations of candidate slabs, 4 runs: from 66 s (at most 112 atoms, 1 face) to 4.0 min (at most 200 atoms, 4 faces) on 16 vCPUs, summing to 8.8 min.", "r²SCAN relaxation in a fixed cell, 5 runs (92 atoms, cell with vacuum): from 53 s (16 k-points, 5 steps) to 2.3 min (12 k-points, 6 steps) on 16 vCPUs (AMD EPYC), summing to 7.8 min.", "r²SCAN single point, 8 runs: from 49 s (46 atoms, 288 k-points) to 2.3 min (92 atoms, 24 k-points, cell with vacuum) on 16 vCPUs, summing to 12 min.", "Together these used 7.7 vCPU-hours.", "These runs were for 5 cuts of its faces together."]}}